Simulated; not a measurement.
{"series": "Al0.75Sc0.25N with 1 X on cation sites and 1 O on anion sites, in a cell of 48 formula units, stress-free", "what_changes": "the element X", "about": "These values are gathered from the members' own records, and the series may have further members that aren't given here. A pair of members is compared in the methods that have both. The methods disagree on it if two put it in opposite orders, each by more than any stated margin, and it's otherwise too close to tell if one is within that margin. Signs are counted likewise. A percentage is null where the mean size is within the margin. Agreement between methods doesn't show that they're right.", "quantities": [{"quantity": "the rock salt phase's energy over the wurtzite phase's, in meV per formula unit", "methods_and_checks": ["DFT, from structures that the learned potential PET-MAD proposed. Each semilocal functional has its own relaxations, and any other method is a single point on those of r²SCAN+rVV10. Rock salt's cations are always quasi-random. The nearest checks against measurements follow, for r²SCAN+rVV10. The dopant's share past which rock salt is lower than wurtzite, against where it first appears in films: 33% off on 4 values (mark 25%). This missed our marks. It's 49% against 35 to 40% in AlScN, 37% against 58% in ZnMgO, and 19% against 30% in AlCrN."], "members": [{"member": "Mg", "r²SCAN+rVV10": 148.1, "r²SCAN": 192.5, "PBEsol": 67.9, "LDA": 46.0, "HSE06": 152.7}, {"member": "Ca", "r²SCAN+rVV10": 164.6, "r²SCAN": 209.1, "PBEsol": 83.5, "LDA": 62.1, "HSE06": 170.4}, {"member": "Zn", "r²SCAN+rVV10": 165.7, "r²SCAN": 210.4, "PBEsol": 85.3, "LDA": 64.3, "HSE06": 170.4}, {"member": "Be", "r²SCAN+rVV10": 165.2, "r²SCAN": 209.2, "PBEsol": 83.4, "LDA": 62.1, "HSE06": 169.2}], "agreement": {"margin": 2.0, "all methods": {"on_each_member's_sign": {"agree": 4, "disagree": 0}, "on_each_pair's_order": {"agree": 3, "disagree": 0, "too_close_to_tell": 3}}, "r²SCAN against r²SCAN+rVV10": {"on_each_member's_sign": {"agree": 4, "disagree": 0}, "on_each_pair's_order": {"agree": 3, "disagree": 0, "too_close_to_tell": 3}, "mean_difference": 44.4, "mean_absolute_difference_as_percent_of_the_mean_size": 27.6, "mean_absolute_difference_in_changes_between_members_as_percent_of_their_mean_size": 4.1}, "PBEsol against r²SCAN+rVV10": {"on_each_member's_sign": {"agree": 4, "disagree": 0}, "on_each_pair's_order": {"agree": 3, "disagree": 0, "too_close_to_tell": 3}, "mean_difference": -80.9, "mean_absolute_difference_as_percent_of_the_mean_size": 50.3, "mean_absolute_difference_in_changes_between_members_as_percent_of_their_mean_size": 10.3}, "LDA against r²SCAN+rVV10": {"on_each_member's_sign": {"agree": 4, "disagree": 0}, "on_each_pair's_order": {"agree": 3, "disagree": 0, "too_close_to_tell": 3}, "mean_difference": -102.0, "mean_absolute_difference_as_percent_of_the_mean_size": 63.6, "mean_absolute_difference_in_changes_between_members_as_percent_of_their_mean_size": 10.3}, "HSE06 against r²SCAN+rVV10": {"on_each_member's_sign": {"agree": 4, "disagree": 0}, "on_each_pair's_order": {"agree": 3, "disagree": 0, "too_close_to_tell": 3}, "mean_difference": 4.78, "mean_absolute_difference_as_percent_of_the_mean_size": 3.0, "mean_absolute_difference_in_changes_between_members_as_percent_of_their_mean_size": 10.3}}}, {"quantity": "the wurtzite phase's gap, in eV", "methods_and_checks": ["DFT, from structures that the learned potential PET-MAD proposed. Each semilocal functional has its own relaxations, and any other method is a single point on those of r²SCAN+rVV10. The gap counts a defect's level. The nearest checks against measurements follow. The HSE06 gap, against AlScN, AlBN, AlYN and ZnMgO films: 12% off on 13 values (mark 10%); the changes are 39% off; 7 of 8 go the right way. This missed our marks."], "members": [{"member": "Mg", "r²SCAN+rVV10": 3.76, "r²SCAN": 3.79, "PBEsol": 3.29, "LDA": 3.25, "HSE06": 4.68}, {"member": "Ca", "r²SCAN+rVV10": 3.62, "r²SCAN": 3.64, "PBEsol": 3.17, "LDA": 3.14, "HSE06": 4.56}, {"member": "Zn", "r²SCAN+rVV10": 3.75, "r²SCAN": 3.78, "PBEsol": 3.3, "LDA": 3.26, "HSE06": 4.69}, {"member": "Be", "r²SCAN+rVV10": 3.92, "r²SCAN": 3.95, "PBEsol": 3.41, "LDA": 3.38, "HSE06": 4.8}], "agreement": {"margin": 0.03, "all methods": {"on_each_member's_sign": {"agree": 4, "disagree": 0}, "on_each_pair's_order": {"agree": 5, "disagree": 0, "too_close_to_tell": 1}}, "r²SCAN against r²SCAN+rVV10": {"on_each_member's_sign": {"agree": 4, "disagree": 0}, "on_each_pair's_order": {"agree": 5, "disagree": 0, "too_close_to_tell": 1}, "mean_difference": 0.0275, "mean_absolute_difference_as_percent_of_the_mean_size": 0.7, "mean_absolute_difference_in_changes_between_members_as_percent_of_their_mean_size": 3.3}, "PBEsol against r²SCAN+rVV10": {"on_each_member's_sign": {"agree": 4, "disagree": 0}, "on_each_pair's_order": {"agree": 5, "disagree": 0, "too_close_to_tell": 1}, "mean_difference": -0.47, "mean_absolute_difference_as_percent_of_the_mean_size": 12.5, "mean_absolute_difference_in_changes_between_members_as_percent_of_their_mean_size": 22.0}, "LDA against r²SCAN+rVV10": {"on_each_member's_sign": {"agree": 4, "disagree": 0}, "on_each_pair's_order": {"agree": 5, "disagree": 0, "too_close_to_tell": 1}, "mean_difference": -0.505, "mean_absolute_difference_as_percent_of_the_mean_size": 13.4, "mean_absolute_difference_in_changes_between_members_as_percent_of_their_mean_size": 22.0}, "HSE06 against r²SCAN+rVV10": {"on_each_member's_sign": {"agree": 4, "disagree": 0}, "on_each_pair's_order": {"agree": 5, "disagree": 0, "too_close_to_tell": 1}, "mean_difference": 0.92, "mean_absolute_difference_as_percent_of_the_mean_size": 24.5, "mean_absolute_difference_in_changes_between_members_as_percent_of_their_mean_size": 22.0}}}, {"quantity": "the barrier to uniform reversal by the layered hexagonal structure, in meV per formula unit", "methods_and_checks": ["DFT, from structures that the learned potential PET-MAD proposed. Each semilocal functional has its own relaxations, and any other method is a single point on those of r²SCAN+rVV10. A barrier is its top over the starting state, so it leaves out the larger climb from any lower structure on the way. Barriers have no measured values. The nearest checks against measurements follow, for r²SCAN+rVV10. The steepest slope of a uniform reversal's energy against its polarisation, in stress-free cells, against alloy films' coercive fields: 4.0 times as large on 9 values (mark 50%). This missed our marks. In clamped AlScN it's 6 times. Films switch by nuclei and moving walls. That slope's relative changes, against those of coercive fields: the changes are 39% off; 12 of 14 go the right way. This met our marks."], "members": [{"member": "Mg", "r²SCAN+rVV10": 120.1, "r²SCAN": 129.2, "PBEsol": 88.7, "LDA": 83.2, "HSE06": 118.7}, {"member": "Ca", "r²SCAN+rVV10": 127.5, "r²SCAN": 136.7, "PBEsol": 94.1, "LDA": 88.6, "HSE06": 126.1}, {"member": "Zn", "r²SCAN+rVV10": 128.3, "r²SCAN": 137.6, "PBEsol": 95.8, "LDA": 90.4, "HSE06": 126.9}, {"member": "Be", "r²SCAN+rVV10": 120.1, "r²SCAN": 130.2, "PBEsol": 87.0, "LDA": 80.7, "HSE06": 119.3}], "agreement": {"margin": 2.0, "all methods": {"on_each_member's_sign": {"agree": 4, "disagree": 0}, "on_each_pair's_order": {"agree": 4, "disagree": 0, "too_close_to_tell": 2}}, "r²SCAN against r²SCAN+rVV10": {"on_each_member's_sign": {"agree": 4, "disagree": 0}, "on_each_pair's_order": {"agree": 4, "disagree": 0, "too_close_to_tell": 2}, "mean_difference": 9.42, "mean_absolute_difference_as_percent_of_the_mean_size": 7.6, "mean_absolute_difference_in_changes_between_members_as_percent_of_their_mean_size": 9.7}, "PBEsol against r²SCAN+rVV10": {"on_each_member's_sign": {"agree": 4, "disagree": 0}, "on_each_pair's_order": {"agree": 4, "disagree": 0, "too_close_to_tell": 2}, "mean_difference": -32.6, "mean_absolute_difference_as_percent_of_the_mean_size": 26.3, "mean_absolute_difference_in_changes_between_members_as_percent_of_their_mean_size": 20.6}, "LDA against r²SCAN+rVV10": {"on_each_member's_sign": {"agree": 4, "disagree": 0}, "on_each_pair's_order": {"agree": 4, "disagree": 0, "too_close_to_tell": 2}, "mean_difference": -38.3, "mean_absolute_difference_as_percent_of_the_mean_size": 30.9, "mean_absolute_difference_in_changes_between_members_as_percent_of_their_mean_size": 26.6}, "HSE06 against r²SCAN+rVV10": {"on_each_member's_sign": {"agree": 4, "disagree": 0}, "on_each_pair's_order": {"agree": 4, "disagree": 0, "too_close_to_tell": 2}, "mean_difference": -1.25, "mean_absolute_difference_as_percent_of_the_mean_size": 1.0, "mean_absolute_difference_in_changes_between_members_as_percent_of_their_mean_size": 5.6}}}, {"quantity": "the barrier on the lowest free path found, in meV per formula unit", "methods_and_checks": ["DFT, from structures that the learned potential PET-MAD proposed. Each semilocal functional has its own relaxations, and any other method is a single point on those of r²SCAN+rVV10. A barrier is its top over the starting state, so it leaves out the larger climb from any lower structure on the way. On a free path the rows of atoms needn't reverse in step, so its barrier depends on the cell's size. The main method is r²SCAN+rVV10. The other methods have only the saddle that is highest in the main one. Barriers have no measured values. The nearest checks against measurements follow, for r²SCAN+rVV10. The steepest slope of a uniform reversal's energy against its polarisation, in stress-free cells, against alloy films' coercive fields: 4.0 times as large on 9 values (mark 50%). This missed our marks. In clamped AlScN it's 6 times. Films switch by nuclei and moving walls. That slope's relative changes, against those of coercive fields: the changes are 39% off; 12 of 14 go the right way. This met our marks."], "members": [{"member": "Mg", "r²SCAN+rVV10": 75.6, "r²SCAN": 73.9, "PBEsol": 71.5, "LDA": 73.1, "HSE06": 73.1}, {"member": "Ca", "r²SCAN+rVV10": 77.9, "r²SCAN": 75.5, "PBEsol": 73.5, "LDA": 75.6, "HSE06": 75.0}, {"member": "Zn", "r²SCAN+rVV10": 77.8, "r²SCAN": 76.0, "PBEsol": 73.6, "LDA": 75.4, "HSE06": 75.2}, {"member": "Be", "r²SCAN+rVV10": 66.9, "r²SCAN": 64.6, "PBEsol": 63.5, "LDA": 65.2, "HSE06": 63.5}], "agreement": {"margin": 2.0, "all methods": {"on_each_member's_sign": {"agree": 4, "disagree": 0}, "on_each_pair's_order": {"agree": 4, "disagree": 0, "too_close_to_tell": 2}}, "r²SCAN against r²SCAN+rVV10": {"on_each_member's_sign": {"agree": 4, "disagree": 0}, "on_each_pair's_order": {"agree": 4, "disagree": 0, "too_close_to_tell": 2}, "mean_difference": -2.05, "mean_absolute_difference_as_percent_of_the_mean_size": 2.7, "mean_absolute_difference_in_changes_between_members_as_percent_of_their_mean_size": 7.4}, "PBEsol against r²SCAN+rVV10": {"on_each_member's_sign": {"agree": 4, "disagree": 0}, "on_each_pair's_order": {"agree": 4, "disagree": 0, "too_close_to_tell": 2}, "mean_difference": -4.03, "mean_absolute_difference_as_percent_of_the_mean_size": 5.4, "mean_absolute_difference_in_changes_between_members_as_percent_of_their_mean_size": 8.8}, "LDA against r²SCAN+rVV10": {"on_each_member's_sign": {"agree": 4, "disagree": 0}, "on_each_pair's_order": {"agree": 5, "disagree": 0, "too_close_to_tell": 1}, "mean_difference": -2.23, "mean_absolute_difference_as_percent_of_the_mean_size": 3.0, "mean_absolute_difference_in_changes_between_members_as_percent_of_their_mean_size": 7.1}, "HSE06 against r²SCAN+rVV10": {"on_each_member's_sign": {"agree": 4, "disagree": 0}, "on_each_pair's_order": {"agree": 4, "disagree": 0, "too_close_to_tell": 2}, "mean_difference": -2.85, "mean_absolute_difference_as_percent_of_the_mean_size": 3.8, "mean_absolute_difference_in_changes_between_members_as_percent_of_their_mean_size": 8.5}}}, {"quantity": "the polarisation that reverses by the layered hexagonal structure, in μC/cm²", "methods_and_checks": ["DFT, from structures that the learned potential PET-MAD proposed. Each semilocal functional has its own relaxations, and any other method is a single point on those of r²SCAN+rVV10. The nearest checks against measurements follow, for r²SCAN+rVV10. The polarisation, against the remanent one of AlScN, AlBN, AlYN, AlGdN, GaScN and ZnMgO films: 7% off on 15 values (mark 10%); the changes are 37% off; 6 of 6 go the right way. This met our marks."], "members": [{"member": "Mg", "r²SCAN+rVV10": 116.3, "r²SCAN": 116.6, "PBEsol": 114.9, "LDA": 115.9}, {"member": "Ca", "r²SCAN+rVV10": 115.2, "r²SCAN": 115.5, "PBEsol": 113.8, "LDA": 114.7}, {"member": "Zn", "r²SCAN+rVV10": 117.3, "r²SCAN": 117.5, "PBEsol": 116.1, "LDA": 117.2}, {"member": "Be", "r²SCAN+rVV10": 115.8, "r²SCAN": 116.2, "PBEsol": 114.4, "LDA": 115.3}], "agreement": {"margin": 0.3, "all methods": {"on_each_member's_sign": {"agree": 4, "disagree": 0}, "on_each_pair's_order": {"agree": 6, "disagree": 0}}, "r²SCAN against r²SCAN+rVV10": {"on_each_member's_sign": {"agree": 4, "disagree": 0}, "on_each_pair's_order": {"agree": 6, "disagree": 0}, "mean_difference": 0.3, "mean_absolute_difference_as_percent_of_the_mean_size": 0.3, "mean_absolute_difference_in_changes_between_members_as_percent_of_their_mean_size": 8.8}, "PBEsol against r²SCAN+rVV10": {"on_each_member's_sign": {"agree": 4, "disagree": 0}, "on_each_pair's_order": {"agree": 6, "disagree": 0}, "mean_difference": -1.35, "mean_absolute_difference_as_percent_of_the_mean_size": 1.2, "mean_absolute_difference_in_changes_between_members_as_percent_of_their_mean_size": 8.8}, "LDA against r²SCAN+rVV10": {"on_each_member's_sign": {"agree": 4, "disagree": 0}, "on_each_pair's_order": {"agree": 6, "disagree": 0}, "mean_difference": -0.375, "mean_absolute_difference_as_percent_of_the_mean_size": 0.3, "mean_absolute_difference_in_changes_between_members_as_percent_of_their_mean_size": 19.1}}}]}